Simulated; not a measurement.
{"formula": "C4H8ClN", "space_group": "P2_1/c", "property": "refractive index and optical absorption", "method": {"name": "r²SCAN+rVV10 by independent particles, moved to HSE06's gap, without excitons, local fields, phonons or spin–orbit coupling", "program": "dft", "known_error": "In our tests on three crystals of molecules or rare-gas atoms the refractive index was 6 to 9% too high, partly because their relaxed cells are denser than the measured ones."}, "notes": ["Local fields, which are strong in a molecule or a molecular ion, would lower the index most along its bonds, and can halve the birefringence.", "The onsets rest on HSE06's gap, which is too narrow in such crystals, and leave out excitons, which lower a real edge and so take back much of that error, or reverse it. In our two tests, that gap lay 0.3 and 0.4 eV above the measured edge of absorption.", "Coordinates of k are in the reciprocal axes of the conventional cell.", "The remaining notes are on the crystal's structure and ground state.", "In a crystal of molecules, the gap in r²SCAN+rVV10 was typically 35 to 45% narrower than by G₀W₀ in our tests."], "structure": {"cell": {"a": 10.344, "b": 5.559, "c": 11.824, "beta": 123.28}, "sites": [["C", "4e", 0.0587, 0.1374, 0.1596], ["C", "4e", 0.102, 0.6212, 0.3831], ["C", "4e", 0.1901, 0.1622, 0.191], ["C", "4e", 0.196, 0.6763, 0.982], ["H", "4e", 0.1122, 0.6304, 0.2956], ["H", "4e", 0.1506, 0.0524, 0.9322], ["H", "4e", 0.1555, 0.5014, 0.9332], ["H", "4e", 0.1889, 0.6826, 0.0705], ["H", "4e", 0.305, 0.1824, 0.2141], ["H", "4e", 0.3777, 0.7147, 0.9509], ["H", "4e", 0.4103, 0.6479, 0.5883], ["H", "4e", 0.4213, 0.5489, 0.0865], ["N", "4e", 0.3608, 0.6993, 0.0296], ["Cl", "4e", 0.4826, 0.7029, 0.3441]], "relaxed_in": "r²SCAN+rVV10", "starting_structure": "a measured one from the Crystallography Open Database"}, "values": {"refractive_index_at_long_wavelengths": 1.61, "electronic_permittivity": 2.61, "refractive_index_at_589_nm": 1.63, "refractive_index_at_589_nm_by_polarisation": {"at 19° from c": 1.55, "along b": 1.58, "at 14° from a": 1.76}, "birefringence_at_long_wavelengths": 0.194, "birefringence_at_589_nm": 0.209, "abbe_number": 46, "onset_of_direct_absorption_at_1_per_μm_eV": 6.91, "onset_above_band_gap_eV": 0.08, "onset_of_direct_absorption_at_10_per_μm_eV": 7.03, "direct_absorption_at_589_nm_per_μm": 0, "efficiency_of_an_ideal_solar_cell_0.5_μm_thick_by_direct_absorption_percent": 0.0}, "ground_state": {"method": "r²SCAN+rVV10", "program": "dft", "energy_above_hull_meV_per_atom": 250, "magnetic_order": "none"}, "notes_on_the_results": {"notes": ["Every transition is moved up by 0.99 eV, which makes the least direct gap 6.86 eV, as in HSE06. The band gap in HSE06 is 6.83 eV, and without phonons nothing is absorbed between the two.", "The transition across r²SCAN+rVV10's least direct gap, at a point near k = (0.5, 0.18, 0), is forbidden or nearly so: its Kane energy 2|p|²/m is under 0.01 eV. The first transition at that point whose mean Kane energy is 1 eV or more lies 0.31 eV higher.", "The polarisations' onsets lie close together: their spread, from where one reaches 1 per μm to where all do, is 0.06 eV.", "Up to 14 eV, the mean ε₂, smoothed by 0.1 eV, has peaks of 4.4 at 7.9 eV and 2.7 at 11.2 eV.", "The remaining notes are on the crystal's structure and ground state.", "Its volume ends 7% smaller than in the measured structure from which it began. The calculation leaves out thermal and zero-point expansion."]}, "run_times": {"this_property": ["HSE06 single point with band energies (56 atoms, 12 k-points, bands at 8 k-points): 27 s on 16 vCPUs (AMD EPYC).", "r²SCAN+rVV10 single point with independent-particle optics (56 atoms, 32 k-points, 16-point k-mesh for the optics, 217 bands, k·p interpolation between the k-points): 29 s on 16 vCPUs (AMD EPYC).", "r²SCAN+rVV10 single point with independent-particle optics (56 atoms, 32 k-points, 1 k-point for the optics, 99 empty bands): 22 s on 16 vCPUs (AMD EPYC).", "Together these used 21 vCPU-minutes."]}}